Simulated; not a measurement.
{"formula": "BaSc(AsO4)2", "space_group": "C2/m", "property": "electric field gradients and quadrupole couplings", "method": {"name": "r²SCAN", "program": "dft", "known_error": "In our tests on 74 crystals, none a known magnet or with a U, 83 quadrupole couplings lay typically 10% from the measured ones, but small ones can be far off, and in four salts with nearly degenerate d orbitals Fe's Mössbauer splittings were mostly 1.6 to 3 times too large."}, "notes": ["The gradients are for atoms at rest. Vzz is the tensor's principal value of largest size. A coupling is the size of eQVzz/h, for the isotope's tabulated quadrupole moment Q (Stone, IAEA, INDC(NDS)-0833, 2021). A site's number counts its element's sites in the structure's order.", "The gradients are those of the magnetic state, whose order, uneven filling of the orbitals or slight distortion can give a site a gradient or an asymmetry that the structure's symmetry forbids. Where it makes a site's atoms differ, the largest is given. An NQR line leaves out the hyperfine field of that order, which would split it.", "The remaining notes are on the crystal's structure and ground state.", "Where the moments lie on non-metals, the gap in r²SCAN can be far narrower than a hybrid functional's.", "r²SCAN can choose the wrong magnetic order, or give one to a crystal that really has none."], "caution": "Some of these results are doubtful; see the notes after them.", "structure": {"cell": {"a": 9.549, "b": 5.579, "c": 7.271, "beta": 96.62}, "sites": [["Ba", "2a", 0, 0, 0], ["Sc", "2c", 0, 0, 0.5], ["As", "4i", 0.3454, 0, 0.7426], ["O", "4i", 0.169, 0, 0.7116], ["O", "4i", 0.3813, 0, 0.9819], ["O", "8j", 0.0875, 0.2477, 0.3335]], "relaxed_in": "r²SCAN", "starting_structure": "a calculated one from the Alexandria database"}, "values": {"sites": {"Ba": {"Vzz_1e21_V_per_m2": 14.5, "asymmetry": 0.83, "isotope": "137Ba", "quadrupole_coupling_size_MHz": 82.7, "highest_NQR_line_MHz": 45.9}, "Sc": {"Vzz_1e21_V_per_m2": -0.9, "asymmetry": 0.25, "isotope": "45Sc", "quadrupole_coupling_size_MHz": 4.78, "highest_NQR_line_MHz": 1.02}, "As": {"Vzz_1e21_V_per_m2": 4.23, "asymmetry": 0.19, "Vzz_axis": "towards a neighbouring O", "isotope": "75As", "quadrupole_coupling_size_MHz": 31.8, "highest_NQR_line_MHz": 16.0}, "O1": {"Vzz_1e21_V_per_m2": 12.6, "asymmetry": 0.32, "isotope": "17O", "quadrupole_coupling_size_MHz": 7.82, "highest_NQR_line_MHz": 2.3}, "O2": {"Vzz_1e21_V_per_m2": -12.8, "asymmetry": 0.37, "isotope": "17O", "quadrupole_coupling_size_MHz": 7.94, "highest_NQR_line_MHz": 2.32}, "O3": {"Vzz_1e21_V_per_m2": 13.0, "asymmetry": 0.14, "isotope": "17O", "quadrupole_coupling_size_MHz": 8.02, "highest_NQR_line_MHz": 2.4}}}, "ground_state": {"method": "r²SCAN", "program": "dft", "energy_above_hull_meV_per_atom": 98, "magnetic_order": "ferromagnetic", "kind_of_order_is_decided_in_this_method": false}, "notes_on_the_results": {"notes": ["By Löwdin's projections, As's p orbital along the axis of Vzz holds 0.66 electrons, and the two across it 0.66 each on average. These counts move charge from anions to cations, so they compare only between sites with like neighbours, and to about 0.03 electron. In our tests an imbalance of under 0.2 electron followed the gradient poorly.", "Where the asymmetry is near 1, Vzz's sign and axis say little.", "The remaining notes are on the crystal's structure and ground state.", "The crystal's relaxation began in space group P-3m1 with 12 atoms in the primitive cell, and didn't keep that symmetry.", "The magnetic order is undecided, since the lowest states are too close to rank with confidence.", "The gap depends on the order: in r²SCAN and on the same k-points, another state, with opposed spins and no net moment, has a gap that is 0.08 eV wider."]}, "run_times": {"this_property": ["r²SCAN single point with electric field gradients (24 atoms, 288 k-points, spin-polarised): 40 s on 16 vCPUs (AMD EPYC).", "r²SCAN single point (24 atoms, 288 k-points, spin-polarised): 53 s on 16 vCPUs (AMD EPYC).", "Together these used 25 vCPU-minutes."]}}